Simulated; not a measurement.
{"formula": "Zr2AuAl", "space_group": "Pmmm", "property": "relaxed structure and formation energy", "method": {"name": "r²SCAN", "program": "our DFT code", "known_error": "On alloys and other crystals with few anions or none in our tests, it missed measured formation enthalpies by 0.05 eV per atom and volumes by 1.5% on average. Its competing phases and elements may have used any of our builds. Put on one zero, their energies agreed within 0.13 meV per atom in nine of ten, but about one magnetic run in fifty ended in another state."}, "notes": ["A learned potential took the relaxation's first steps, and DFT finished it. No distortion of lower symmetry was looked for, except any that an order of spins or orbitals brings, so the crystal may be unstable against one.", "The values with spin–orbit coupling rest on a further run, with no atom moved. All the others leave it out. In our tests on six compounds, our DFT code and VASP differed by 0.01 eV per atom on average in the coupling's effect on the formation energy.", "The hull is built from a list of measured and predicted phases of these elements, in the same method. Most of those were relaxed by a learned potential and then loosely by DFT, which in a few left the potential's cell as it was.", "In our tests the cohesive energies of 22 transition metals missed by 0.4 eV per atom on average, and a compound carries its elements' errors in proportion.", "The states at the Fermi level are averaged over about 0.1 eV.", "The formation energy is relative to ω-Zr (lower in r²SCAN than its usual form), fcc Au and fcc Al.", "Our list of phases has no other structure of this formula, so none was compared."], "structure": {"cell": {"a": 3.237, "b": 4.145, "c": 5.755}, "sites": [["Zr", "2q", 0, 0, 0.2501], ["Au", "1f", 0.5, 0.5, 0], ["Al", "1h", 0.5, 0.5, 0.5]], "relaxed_in": "r²SCAN", "before_relaxation": {"source": "a calculated one from the Alexandria database", "space_group": "Pmmm", "cell": {"a": 3.223, "b": 4.188, "c": 5.796}, "sites": [["Zr", "2q", 0, 0, 0.2512], ["Au", "1f", 0.5, 0.5, 0], ["Al", "1h", 0.5, 0.5, 0.5]]}}, "values": {"formation_energy_eV_per_atom": -0.518, "energy_above_hull_meV_per_atom": 69, "cohesive_energy_eV_per_atom": 5.12, "band_gap_eV": 0.0, "states_at_fermi_level_per_eV_per_atom": 0.7, "unenhanced_sommerfeld_coefficient_mJ_per_K2_per_mol_of_atoms": 1.64, "density_g_per_cm3": 8.74, "volume_Å3_per_atom": 19.31, "magnetic_order": "none", "formation_energy_with_spin_orbit_eV_per_atom": -0.541, "band_gap_with_spin_orbit_eV": 0.0, "states_at_fermi_level_with_spin_orbit_per_eV_per_atom": 0.68, "dimensions_of_bonding": 3, "is_polar": false, "nearest_neighbours_Å": {"Au–Al": 2.88, "Zr–Zr": 2.88}, "neighbours": {"Zr": "4 Zr (2 at 2.88 and 2 at 3.24 Å), 4 Al at 3.00 Å and 4 Au at 3.00 Å [cuboctahedron]", "Au": "2 Al at 2.88 Å, 8 Zr at 3.00 Å and 2 Au at 3.24 Å [cuboctahedron]", "Al": "2 Au at 2.88 Å, 8 Zr at 3.00 Å and 2 Al at 3.24 Å [cuboctahedron]"}, "lowest_mixture_of_other_formulas": [{"formula": "Zr4AuAl2", "space_group": "Cmmm", "share_of_atoms": 0.5, "formation_energy_eV_per_atom": -0.539, "structure_is_from": "our own calculations"}, {"formula": "ZrAu", "space_group": "P4/nmm", "share_of_atoms": 0.286, "formation_energy_eV_per_atom": -0.599, "structure_is_by_analogy": true}, {"formula": "Zr2AuAl3", "space_group": "R-3m", "share_of_atoms": 0.214, "formation_energy_eV_per_atom": -0.683, "structure_is_by_analogy": true}], "energy_above_that_mixture_meV_per_atom": 69}, "notes_on_the_results": {"notes": ["No lower state came from starting with parallel or opposed spins."]}, "run_times": {"relaxation_and_ground_state": ["The learned potential PET-MAD, first guess at the structure, which DFT may not use (4 atoms): 9 s on 4 vCPUs (Intel Xeon).", "Our DFT code, r²SCAN single point, 12 runs: from 7 s (4 atoms, 420 k-points, spin-polarised, light settings) to 21 s (8 atoms, 210 k-points, spin-polarised, light settings) on 4 vCPUs, summing to 2.6 min.", "Our DFT code, r²SCAN relaxation (4 atoms, 490 k-points, 6 steps): 12 s on 4 vCPUs (Intel Xeon).", "Our DFT code, r²SCAN relaxation (4 atoms, 2,560 k-points, 6 steps): 21 s on 16 vCPUs (Intel Xeon).", "Our DFT code, r²SCAN single point with band energies (4 atoms, 540 k-points, bands at 428 k-points): 16 s on 4 vCPUs (Intel Xeon).", "Our DFT code, r²SCAN single point with density of states (4 atoms, 1,944 k-points): 16 s on 4 vCPUs (AMD EPYC).", "Our DFT code, r²SCAN+SOC single point with density of states (4 atoms, 1,944 k-points): 21 s on 16 vCPUs (Intel Xeon).", "Together these used 25 vCPU-minutes."]}}